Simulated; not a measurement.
{"formula": "Fr2Gd4Cu4S9", "space_group": "C2/m", "property": "relaxed structure and formation energy", "method": {"name": "r²SCAN", "program": "dft", "known_error": "On compounds other than oxides and halides in our tests, it missed measured formation enthalpies by 0.06 eV per atom and volumes by 1.6% on average."}, "notes": ["DFT took every step of the relaxation. No distortion of lower symmetry was looked for, except any that an order of spins or orbitals brings, so the crystal may be unstable against one.", "The values with spin–orbit coupling rest on a further run, with no atom moved and the spins started along c. All the others leave it out.", "The hull is built from a list of measured and predicted phases of these elements, in the same method. Most of those were relaxed by a learned potential and then loosely by DFT, which in a few left the potential's cell as it was.", "A label such as Gd1 counts that element's sites, in the structure's order.", "Our list of phases has no other structure of this formula, so none was compared.", "Nearly all the compounds of Fr from which the hull is built are copies of like elements' compounds, so a missing competing phase is likelier than usual.", "Francium has no stable isotope, so this crystal is radioactive.", "r²SCAN can choose the wrong magnetic order, or give one to a crystal that really has none."], "values": {"formation_energy_eV_per_atom": -1.587, "energy_above_hull_meV_per_atom": 6, "band_gap_eV": 0.92, "gap_is_direct": false, "least_direct_gap_eV": 0.98, "density_g_per_cm3": 5.99, "volume_Å3_per_atom": 23.59, "magnetic_order": "antiferromagnetic", "kind_of_order_is_decided_in_this_method": true, "net_moment_μB_per_formula_unit": 0.0, "formation_energy_with_spin_orbit_eV_per_atom": -1.588, "band_gap_with_spin_orbit_eV": 0.91, "dimensions_of_bonding": 3, "is_polar": false, "nearest_neighbours_Å": {"Cu–S": 2.24, "Gd–S": 2.73, "Fr–S": 3.42}, "neighbours": {"Fr": "8 S at 3.42 to 4.03 Å, 3 Cu (2 at 3.82 and 1 at 3.86 Å) and 2 Fr at 4.01 Å [1 more S at 4.20 Å]", "Gd1": "6 S at 2.73 to 2.84 Å and 3 Cu (1 at 3.31 and 2 at 3.33 Å) [GdS₆ octahedron, angles 86 to 94°]", "Gd2": "6 S at 2.73 to 2.88 Å and 2 Cu at 3.20 Å [GdS₆ octahedron, angles 81 to 98°]", "Cu1": "4 S (2 at 2.24, 1 at 2.30 and 1 at 3.19 Å) and 2 Gd at 3.20 Å [CuS₄, with angles of 96, 111, 116 and 127°]", "Cu2": "4 S (1 at 2.37, 1 at 2.38 and 2 at 2.40 Å), 1 Cu at 2.66 Å and 3 Gd (1 at 3.31 and 2 at 3.33 Å) [CuS₄ tetrahedron, angles 107 to 113°]", "S1": "4 Gd at 2.88 Å and 2 Fr at 4.03 Å", "S2": "2 Cu at 2.40 Å (113° apart), 3 Gd (1 at 2.74 and 2 at 2.84 Å) and 1 Fr at 3.42 Å", "S3": "1 Cu at 2.30 Å, 3 Gd (2 at 2.73 and 1 at 2.78 Å) and 2 Fr at 3.52 Å", "S4": "2 Cu at 2.24 Å (127° apart), 2 Gd at 2.80 and 2.82 Å and 2 Fr at 3.50 Å", "S5": "3 Cu (1 at 2.37, 1 at 2.38 and 1 at 3.19 Å, the nearest two 68° apart), 2 Gd at 2.73 Å and 2 Fr at 3.61 Å"}, "lowest_mixture_of_other_formulas": [{"formula": "FrGd2CuS4", "space_group": "Cmcm", "share_of_atoms": 0.632, "formation_energy_eV_per_atom": -1.843, "structure_is_by_analogy": true}, {"formula": "GdCuS2", "space_group": "P2_1/c", "share_of_atoms": 0.21, "formation_energy_eV_per_atom": -1.59, "structure_is_from": "the Materials Project"}, {"formula": "FrCu3S2", "space_group": "P-3m1", "share_of_atoms": 0.158, "formation_energy_eV_per_atom": -0.596, "structure_is_by_analogy": true}], "energy_above_that_mixture_meV_per_atom": 6}, "structure": {"cell": {"a": 14.146, "b": 4.007, "c": 16.566, "beta": 107.33}, "sites": [["Fr", "4i", 0.0302, 0, 0.766], ["Gd", "4i", 0.2273, 0, 0.5999], ["Gd", "4i", 0.3474, 0, 0.9467], ["Cu", "4i", 0.233, 0, 0.2096], ["Cu", "4i", 0.4291, 0, 0.5375], ["S", "2a", 0, 0, 0], ["S", "4i", 0.1438, 0, 0.4283], ["S", "4i", 0.2902, 0, 0.0932], ["S", "4i", 0.33, 0, 0.774], ["S", "4i", 0.3995, 0, 0.3882]], "relaxed_in": "r²SCAN", "before_relaxation": {"source": "a guess, made by putting other elements into another crystal's structure, with its cell estimated from like compounds, by learned potentials and a fit to DFT's volumes", "space_group": "C2/m", "cell": {"a": 14.166, "b": 4.019, "c": 16.29, "beta": 108.68}, "sites": [["Fr", "4i", 0.0286, 0, 0.7694], ["Gd", "4i", 0.231, 0, 0.6025], ["Gd", "4i", 0.3468, 0, 0.9471], ["Cu", "4i", 0.2467, 0, 0.2264], ["Cu", "4i", 0.4313, 0, 0.5384], ["S", "2a", 0, 0, 0], ["S", "4i", 0.1395, 0, 0.4275], ["S", "4i", 0.2918, 0, 0.0982], ["S", "4i", 0.3337, 0, 0.7762], ["S", "4i", 0.3939, 0, 0.3805]]}}, "notes_on_the_results": {"notes": ["Through its 6 S, Gd1 shares edges with 4 Gd and 5 Cu, and corners with 1 Gd (Gd–S–Gd 155°) and 4 Cu. Through its 6 S, Gd2 shares edges with 5 Gd and 2 Cu, and corners with 3 Gd (Gd–S–Gd 155 to 180°) and 1 Cu. Through its 4 S, Cu1 shares edges with 4 Gd, and corners with 1 Gd and 4 Cu (Cu–S–Cu 127 to 147°). Through its 4 S, Cu2 shares edges with 3 Gd and 1 Cu, and corners with 4 Gd and 4 Cu (Cu–S–Cu 113 to 147°). That count leaves out Fr.", "The formation energy is relative to bcc Fr (a calculated form, as the solid has never been made), ferromagnetic hcp Gd, fcc Cu and orthorhombic S₈.", "The band gap is indirect, from Γ to the zone-boundary point k = (1, 0, −0.5). The least direct gap lies at the zone-boundary point k = (1, 0, −0.5). Here k is in the reciprocal axes of the conventional cell.", "At its size, the gap in r²SCAN is typically 20 to 40% too narrow, by our tests, and can be under half the real one."]}, "run_times": {"relaxation_and_ground_state": ["r²SCAN single point, 34 runs (spin-polarised): from 55 s (19 atoms, 48 k-points, light settings) to 86 min (19 atoms, 90 k-points) on 16 vCPUs (Intel Xeon), summing to 2.8 h.", "r²SCAN relaxation (19 atoms, 54 k-points, spin-polarised, 10 steps): 7.3 min on 16 vCPUs (Intel Xeon).", "r²SCAN single point with band energies, 4 runs (19 atoms, spin-polarised): from 2.1 min (36 k-points, bands at 11 k-points) to 6.7 min (90 k-points, bands at 112 k-points) on 16 vCPUs (Intel Xeon), summing to 14 min.", "r²SCAN+SOC single point with band energies (19 atoms, 36 k-points, bands at 11 k-points): 31 min on 16 vCPUs (Intel Xeon).", "Together these used 58 vCPU-hours."]}}